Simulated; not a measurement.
{"formula": "ThB4", "space_group": "P4/mbm", "property": "orbital make-up of the electronic states", "method": {"name": "r²SCAN, with Löwdin's projections of the states", "program": "our DFT code", "known_error": "In our tests on 61 crystals, our DFT code and VASP agreed within 0.05 eV on a centre and 1 point on a share nine times in ten, but another choice of orbitals often changes a share by 10 to 60% of itself, and typically moves a centre by 0.1 eV, or by 0.3 for an early metal's d and 0.7 for a metal's p."}, "notes": ["Our DFT code projects the states on free atoms' orbitals, made orthogonal by Löwdin's method, and our own script averages over energy, so counts and shares are approximate.", "A shell's centre is the mean energy of the middle 80% of its filled states, over all its element's atoms, and its marks are the means around their 10% and 90% points. Its count includes its share of the bonds, so a formally empty shell has one too.", "Energies are from the Fermi level, and states are counted down to −12 eV, or −17 for Th 6d and B 2p. A shell may have gaps between its marks, so its centre is a mean and needn't be a level. Weight in a distant band can pull a mark far out, and the centre too.", "Densities of states are of both spins, and are converged to about 5%, except beside narrow peaks and in dips. Those at the Fermi level are averaged over about 0.1 eV, so beside a steep edge they take in its tail.", "The rest of the states lies in shells that aren't named, such as most elements' outer s, or in no orbital, as between the atoms. Most metals' empty p shells aren't projected on, so their neighbours' counts and shares take in part of that weight.", "The d shell of Th is wide enough to take in part of the neighbours' states, so its weight in the filled states and at the Fermi level can be too high.", "The f shell of Th is empty in the free atom, so its count is mixed in from other states, and its weight in the filled states and at the Fermi level depends much on the projection.", "These states are calculated without spin–orbit coupling, which would split Th 5f and Th 6d."], "values": {"filled_shells": {"Th 6d": {"electrons_per_atom": 2.3, "centre_eV": -4.36, "lower_mark_eV": -10.0, "upper_mark_eV": -0.9}, "Th 5f": {"electrons_per_atom": 0.7, "centre_eV": -2.38, "lower_mark_eV": -6.9, "upper_mark_eV": -0.2}, "B 2p": {"electrons_per_atom": 2.3, "centre_eV": -5.26, "lower_mark_eV": -10.8, "upper_mark_eV": -2.0}}, "states_at_the_fermi_level_per_eV_per_atom": 0.21, "mean_states_per_eV_per_atom_in_ranges_from_the_fermi_level": {"−1.5 to 0 eV": 0.16, "−0.3 to 0 eV": 0.21, "0 to 0.3 eV": 0.21, "0 to 1.5 eV": 0.29}, "shares_at_the_fermi_level_percent": {"B 2p": 38, "Th 5f": 33, "Th 6d": 25, "the rest": 5}, "states_at_the_fermi_level_per_eV_per_atom_of_its_element": {"Th 6d": 0.26, "Th 5f": 0.34, "B 2p": 0.099}}, "structure": {"cell": {"a": 7.26, "c": 4.122}, "sites": [["Th", "4g", 0.1853, 0.6853, 0], ["B", "4e", 0, 0, 0.2009], ["B", "4h", 0.4098, 0.9098, 0.5], ["B", "8j", 0.039, 0.1745, 0.5]], "relaxed_in": "r²SCAN", "starting_structure": "a measured one from the Crystallography Open Database"}, "ground_state": {"method": "r²SCAN", "program": "our DFT code", "energy_above_hull_meV_per_atom": 0, "magnetic_order": "none"}, "notes_on_the_results": {"notes": ["Within 1.5 eV of the Fermi level the density of states, per eV and atom and averaged over about 0.1 eV, is highest (0.36) at +1.00 eV. Within 1.5 eV of the Fermi level it is lowest (0.11) at −1.15 eV."]}, "run_times": {"this_property": ["Our DFT code, r²SCAN single point with density of states (20 atoms, 225 k-points, 1,296-point k-mesh for the density of states): 18 s on 16 vCPUs (AMD EPYC)."]}}